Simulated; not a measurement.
{"formula": "ZrZnSb2", "space_group": "Amm2", "property": "plasma frequency and Fermi velocity", "method": {"name": "r²SCAN", "program": "The DFT code and BoltzTraP2 26.3.1", "known_error": "In our tests on 28 metals, its plasma frequencies missed the measured ones by 13% in the median and were mostly too high, most of all in the magnets Fe and FeSn, at 1.7 and 2.6 times the measured."}, "notes": ["BoltzTraP2 interpolated the bands from 618 irreducible k-points. The sums over the Fermi surface are at 300 K, without spin–orbit coupling. The plasma frequency is Drude's, unscreened. All electrons are taken to have one mean free path λ, which isn't calculated. Correlations that make electrons heavier are left out."], "values": {"plasma_frequency_eV": 5.01, "rms_fermi_velocity_1e5_m_per_s": 6.41, "resistivity_times_mean_free_path_1e-16_ohm_m2": 13.7, "lowest_plasma_frequency_eV": 4.05, "highest_plasma_frequency_eV": 5.57, "resistivity_times_mean_free_path_along_best_axis_1e-16_ohm_m2": 10.8, "resistivity_times_mean_free_path_along_worst_axis_1e-16_ohm_m2": 18.1}, "structure": {"cell": {"a": 4.081, "b": 3.905, "c": 11.291}, "sites": [["Zr", "2a", 0, 0, 0], ["Zn", "2b", 0.5, 0, 0.1856], ["Sb", "2a", 0, 0, 0.7077], ["Sb", "2b", 0.5, 0, 0.4248]], "relaxed_in": "r²SCAN", "starting_structure": "a calculated one from the Alexandria database"}, "ground_state": {"method": "r²SCAN", "program": "dft", "energy_above_hull_meV_per_atom": 65, "magnetic_order": "none"}, "notes_on_the_results": {"notes": ["The plasma frequency is 5.57 eV along a, 5.27 along b and 4.05 along c, with a root mean square of 5.01. On their own k-mesh, these sums have 0.53 states per eV and atom at the Fermi level.", "The resistivity times λ is 10.8 × 10⁻¹⁶ Ω m² along a, 13.9 along b and 18.1 along c, with a harmonic mean of 13.7.", "The remaining notes are on the crystal's structure and ground state.", "The crystal's relaxation began in space group Pm with 4 atoms in the primitive cell, and ended within 0.03 Å of the higher symmetry of space group Amm2."]}, "run_times": {"this_property": ["r²SCAN single point with band energies, 2 runs (4 atoms, 480 k-points): 22 s (bands at 226 k-points) and 25 s (bands at 320 k-points) on 4 vCPUs (AMD EPYC).", "r²SCAN single point with band energies (4 atoms, 480 k-points, bands at 618 k-points): 10 s on 16 vCPUs (AMD EPYC).", "BoltzTraP2, band interpolation and Boltzmann transport, 2 runs (4 atoms, 3 bands): 14 s (226 irreducible k-points) and 14 s (618 irreducible k-points) on 4 vCPUs (Intel Xeon).", "Together these used 7.7 vCPU-minutes."]}}